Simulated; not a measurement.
{"formula": "Y5ZrRu6", "space_group": "Immm", "property": "electric field gradients and quadrupole couplings", "method": {"name": "r²SCAN", "program": "dft", "known_error": "In our tests on 74 crystals, 83 quadrupole couplings of various elements lay typically 10% from the measured ones, and within 25% four times in five, though small ones can be far off."}, "caution": "Some of these results are doubtful; see the notes after them.", "values": {"sites": null}, "structure": {"cell": {"a": 4.764, "b": 6.743, "c": 14.267}, "sites": [["Y", "2a", 0, 0, 0], ["Y", "4i", 0, 0, 0.333], ["Y", "4j", 0.5, 0, 0.1658], ["Zr", "2d", 0.5, 0, 0.5], ["Ru", "4h", 0, 0.2367, 0.5], ["Ru", "8l", 0, 0.2573, 0.1612]], "relaxed_in": "r²SCAN", "starting_structure": "a calculated one from the Alexandria database"}, "ground_state": {"method": "r²SCAN", "program": "dft", "energy_above_hull_meV_per_atom": 30, "magnetic_order": "none"}, "notes_on_the_results": {"notes": ["The gradients are for atoms at rest. Vzz is the tensor's principal value of largest size, in 10²¹ V/m², and η its asymmetry. C_Q is the size of eQVzz/h, for ¹⁰¹Ru, which has spin 5/2 and Q = +460 mb (Stone, IAEA, INDC(NDS)-0833, 2021). A site's number counts its element's sites in the structure's order. None is given as a value, since a gradient at Ru didn't settle.", "At Ru1, Vzz = −1.08 along a and η = 0.40, so ¹⁰¹Ru has C_Q = 12.0 MHz and its highest NQR line at 3.51 MHz. A coarser mesh of k-points changes it by 5%.", "The gradient at Ru2 didn't settle, since its Vzz of about −0.26 changes by 0.07 on a coarser mesh of k-points.", "By Löwdin's projections, Ru1's d orbitals hold 7.53 electrons, and dxy + dx²−y² − (dxz + dyz)/2 − dz² is +0.05, with z along the axis of Vzz. These counts move charge from anions to cations, so they compare only between sites with like neighbours, and to about 0.03 electron. A positive imbalance makes Vzz more positive, but uneven p orbitals, which aren't counted, often outweigh it.", "Vzz at other sites: Y1 −3.19, Y2 +1.49, Y3 +0.27, Zr −0.18. Vzz at Y3 and Zr is unsure, since it changes much with the k-points.", "At another element's site that isn't called unsure, a coarser mesh of k-points may change the gradient by up to a quarter, or by 0.04 × 10²¹ V/m² where it is small."]}, "run_times": {"this_property": ["r²SCAN single point with electric field gradients, 2 runs (12 atoms): 10 s (432 k-points) and 17 s (960 k-points) on 16 vCPUs (AMD EPYC).", "r²SCAN single point (12 atoms, 432 k-points): 13 s on 16 vCPUs (AMD EPYC).", "Together these used 11 vCPU-minutes."]}}